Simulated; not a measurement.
{"formula": "C11H8Cl2N2OZn", "space_group": "C2/c", "property": "Seebeck coefficient against doping and temperature", "of": {"carriers": "electrons"}, "method": {"name": "Boltzmann equation at a constant relaxation time, on r²SCAN's bands with spin–orbit coupling and without rVV10", "program": "The DFT code and BoltzTraP2 26.3.1", "known_error": "In our only tests with gaps over 1 eV in r²SCAN, on three oxides and TiCoSb, whose gaps reach 2.2 eV, it fell short of all 14 measured coefficients, typically by a third. Our checks add no k-points between the lines that a note describes, so a value can occasionally be off by several times what they show, above all where many bands cross near an edge, as in a supercell."}, "notes": ["Each mass is that of one parabolic band with as many electrons and the same conductivity or Seebeck coefficient.", "The values without an axis are for grains of all orientations side by side. In so low a symmetry the axes are the conductivity's principal ones, which are found anew at each doping and temperature.", "While one sign of carrier conducts, the coefficient depends on how the relaxation time changes with energy, and not on its length. The second set of values has scattering in proportion to the density of states, which in doped crystals missed measurements by more, nearly always falling short, and sometimes had the wrong sign.", "The highest power factor is sought among the dopings of 10¹⁷ to 10²¹ per cm³ that give the coefficient the carriers' own sign, and leave the Fermi level within 0.5 eV of the gap.", "Doping only moves the Fermi level in the static crystal's bands, which is crude at 10²¹ per cm³. Phonon drag and polarons are left out, and whether the crystal can be so doped or so heated isn't calculated.", "The remaining notes are on the crystal's structure and ground state.", "The gap in r²SCAN+rVV10 is typically 20 to 30% too narrow, by our tests."], "caution": "Some of these results are doubtful; see the notes after them.", "structure": {"cell": {"a": 9.552, "b": 15.36, "c": 7.836, "beta": 92.56}, "sites": [["N", "8f", 0.1002, 0.2081, 0.1022], ["H", "8f", 0.067, 0.2016, 0.5738], ["H", "8f", 0.1172, 0.4222, 0.8694], ["H", "8f", 0.2288, 0.2955, 0.7283], ["H", "8f", 0.2524, 0.0069, 0.884], ["Zn", "4e", 0, 0.296, 0.25], ["C", "4e", 0, 0.9473, 0.25], ["C", "8f", 0.0332, 0.1729, 0.965], ["C", "8f", 0.0849, 0.1002, 0.8836], ["C", "8f", 0.212, 0.0645, 0.9442], ["C", "8f", 0.2227, 0.1741, 0.159], ["C", "8f", 0.2169, 0.3969, 0.9182], ["O", "4e", 0, 0.0266, 0.25], ["Cl", "8f", 0.1498, 0.3658, 0.4244]], "relaxed_in": "r²SCAN+rVV10", "starting_structure": "a measured one from the Crystallography Open Database"}, "values": {"net_doping_per_cm3": [1e+18, 1e+19, 1e+20, 1e+21], "seebeck_coefficient_microvolt_per_K": {"300 K": [-669, -471, -275, -93], "600 K": [-729, -530, -332, -132], "900 K": [-748, -549, -350, -145]}, "seebeck_coefficient_with_scattering_by_density_of_states_microvolt_per_K": {"300 K": [-615, -417, -221, -45], "600 K": [-693, -494, -296, -102], "900 K": [-726, -527, -329, -128]}, "seebeck_coefficient_by_axis_microvolt_per_K": {"best conducting": {"300 K": [-685, -486, -290, -109], "600 K": [-741, -543, -344, -144], "900 K": [-756, -558, -359, -153]}, "second": {"300 K": [-659, -461, -264, -81], "600 K": [-719, -520, -322, -121], "900 K": [-740, -541, -342, -137]}, "third": {"300 K": [-640, -441, -243, -44], "600 K": [-694, -495, -296, -91], "900 K": [-718, -519, -320, -113]}}, "conductivity_over_relaxation_time_1e18_per_ohm_m_s": {"300 K": [0.0045, 0.045, 0.43, 3.1], "600 K": [0.0026, 0.025, 0.25, 2.0], "900 K": [0.0018, 0.017, 0.17, 1.4]}, "conductivity_over_relaxation_time_by_axis_1e18_per_ohm_m_s": {"best conducting": {"300 K": [0.0075, 0.075, 0.73, 5.8], "600 K": [0.0048, 0.048, 0.47, 4.0], "900 K": [0.0035, 0.034, 0.34, 2.9]}, "second": {"300 K": [0.0031, 0.031, 0.29, 1.9], "600 K": [0.0016, 0.016, 0.16, 1.2], "900 K": [0.0011, 0.011, 0.1, 0.84]}, "third": {"300 K": [0.0029, 0.029, 0.27, 1.5], "600 K": [0.0013, 0.013, 0.12, 0.82], "900 K": [0.00074, 0.0074, 0.072, 0.54]}}, "fermi_level_above_the_conduction_band_bottom_eV": {"300 K": [-0.15, -0.09, -0.02, 0.06], "600 K": [-0.35, -0.23, -0.11, 0.02], "900 K": [-0.57, -0.39, -0.21, -0.02]}, "conductivity_mass_in_electron_masses": {"300 K": [6.3, 6.3, 6.5, 9.2], "600 K": [11, 11, 11, 14], "900 K": [16, 16, 16, 20]}, "seebeck_mass_in_electron_masses": {"300 K": [3.9, 3.9, 3.9, 3.3], "600 K": [3.1, 3.1, 3.0, 2.6], "900 K": [2.4, 2.4, 2.3, 1.9]}, "highest_power_factor_over_relaxation_time_1e10_W_per_m_K2_s": {"300 K": 4.1, "600 K": 4.2, "900 K": 3.5}, "doping_at_that_power_factor_per_cm3": {"300 K": 3e+20, "600 K": 5e+20, "900 K": 5e+20}, "seebeck_coefficient_at_that_power_factor_microvolt_per_K": {"300 K": -183, "600 K": -196, "900 K": -202}, "gap_of_these_bands_eV": 3.01}, "ground_state": {"method": "r²SCAN+rVV10", "program": "dft", "energy_above_hull_meV_per_atom": 247, "magnetic_order": "none"}, "notes_on_the_results": {"notes": ["The electrons are so heavy that they may hop rather than move in bands, which the calculation assumes.", "The bands have a gap of 3.01 eV, against a gap of 3.01 eV without spin–orbit coupling.", "Within 0.3 eV of their bottom, the conduction bands have minima at Γ (one valley) and at the zone-boundary point k = (0.5, 0.5, 0) (one valley, 0.11 eV higher). Here k is in the reciprocal axes of the conventional cell. Valleys with a barrier of under 15 meV between them count as one. Where two bands cross, the interpolation can make the crossing look like a valley.", "The sums count the calculated bands' states within 1.2 eV of the band edges, with BoltzTraP2's limit on the Fermi function's argument (fd._FD_XMAX) set to 60. For the second set, our script finds the mean squared velocity at each energy in bins of 0.005 meV, on up to eight randomly shifted k-meshes.", "BoltzTraP2 interpolated the bands from 511 k-points that symmetry leaves distinct, and misses further points near the edges by about 1 meV. The crystal's lattice planes lie up to 8.1 Å apart, so each k-point near a band edge was put on a line of 16 across the zone, at right angles to those planes. As a check, the sums were repeated with lines of half as many, with other random shifts. That changes the given tables of Seebeck coefficients and conductivities by 2% or less, with a coefficient's size taken as at least 86 μV/K and at most 500.", "The remaining notes are on the crystal's structure and ground state.", "Its volume ends 6% smaller than in the measured structure from which it began. The calculation leaves out thermal and zero-point expansion."]}, "run_times": {"this_property": ["r²SCAN single point, 2 runs (50 atoms): 9 s (3×3×3 k-mesh) and 14 s (72 k-points) on 16 vCPUs (AMD EPYC).", "r²SCAN single point with band energies, 2 runs (50 atoms, 3×3×3 k-mesh): 10 s (bands at 5 k-points) and 26 s (bands at 60 k-points) on 16 vCPUs (AMD EPYC).", "r²SCAN+SOC single point with band energies, 2 runs (50 atoms, 3×3×3 k-mesh): 23 s (bands at 24 k-points) and 61 s (bands at 33 k-points) on 16 vCPUs.", "r²SCAN+SOC single point with band energies, 3 runs (50 atoms, 3×3×3 k-mesh, bands at 160 k-points): 3.0 to 4.0 min each on 16 vCPUs (Intel Xeon), summing to 11 min.", "BoltzTraP2, band interpolation and Boltzmann transport, 2 runs (50 atoms, 20 bands): 11 s (239 irreducible k-points) and 13 s (511 irreducible k-points) on 4 vCPUs (AMD EPYC).", "BoltzTraP2, band interpolation and search for valleys (50 atoms, 20 bands, 37 irreducible k-points): 3 s on 4 vCPUs (AMD EPYC).", "Together these used 3.6 vCPU-hours."]}}